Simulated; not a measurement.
{"formula": "Rb6ZnFeO5", "space_group": "Cm", "property": "Bader charges", "method": {"name": "r²SCAN+U (U = 2.5 eV on Fe), with Bader's analysis of the density", "program": "our DFT code", "known_error": "In our tests on over 100 crystals, our DFT code's and VASP's mean charges of an element differed by 0.01 e in the median, and by about 0.3 e at most, in perchlorates, where our DFT code's match a calculation with all the electrons."}, "notes": ["A Bader charge is not an oxidation state: in a salt it's usually smaller, and in an alloy it also counts how the atoms share the space.", "Our own script averages the atoms' charges, and gives any maximum of the density on a bond between two like atoms of a non-metal or metalloid to those atoms.", "The remaining notes are on the crystal's structure and ground state.", "In our tests on oxides, the gap in r²SCAN with a U missed measured ones by 0.5 eV on average, and was about as often too wide as too narrow.", "r²SCAN+U can choose the wrong magnetic order, or give one to a crystal that really has none."], "values": {"mean_charges_e": {"Rb": 0.8, "Zn": 1.05, "Fe": 1.12, "O": -1.39}, "mean_basin_volumes_Å3": {"Rb": 27.1, "Zn": 16.4, "Fe": 18.3, "O": 19.1}}, "structure": {"cell": {"a": 7.136, "b": 11.894, "c": 6.908, "beta": 93.73}, "sites": [["Rb", "2a", 0, 0, 0], ["Rb", "2a", 0.2913, 0, 0.6476], ["Rb", "4b", 0.1298, 0.2613, 0.326], ["Rb", "4b", 0.1374, 0.2885, 0.8235], ["Zn", "2a", 0.4268, 0, 0.1547], ["Fe", "2a", 0.8293, 0, 0.52], ["O", "2a", 0.5859, 0, 0.3905], ["O", "4b", 0.338, 0.1368, 0.0498], ["O", "4b", 0.4421, 0.3652, 0.6005]], "relaxed_in": "r²SCAN+U (U = 2.5 eV on Fe)", "starting_structure": "a calculated one from the Open Quantum Materials Database"}, "ground_state": {"method": "r²SCAN+U", "program": "our DFT code", "energy_above_hull_meV_per_atom": 5, "magnetic_order": "antiferromagnetic"}, "run_times": {"this_property": ["Our DFT code, r²SCAN+U single point with Bader charges (26 atoms, 80 k-points, spin-polarised): 29 s on 16 vCPUs (AMD EPYC)."]}}